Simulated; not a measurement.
{"subject": "Segregation of Pd to the coincidence interface of Cu(111) with Al-terminated wurtzite AlN(0001)", "series": ["Guests at the coincidence interface of Cu(111) with Al-terminated wurtzite AlN(0001), in which the guest changes", "Pd at the interfaces of Cu (fcc), in which the other material or the faces that meet changes"], "method": "Plane-wave PAW r²SCAN, at a cutoff of 510 eV, with no spin–orbit coupling, zero-point energy or entropy. The periodic cell has 163 sites and one guest for every 0.72 nm² of the interface, 9.1 Å from its images. Its size is fixed, and its second interface, whose atoms are held, is 14.5 Å away across the Cu. The learned potential PET-MAD proposed forms at the interface from 25 starts. r²SCAN relaxed 7 of those forms, mostly the likeliest to be lowest. The perfect crystal, in a cell of 108 sites, was searched likewise. The starts had the guest both on sites and in holes, and an atom that it replaces goes to the perfect crystal. A guest beside a vacancy wasn't tried, and a large one may lie lower there. Nor was it tried on the sites of the AlN or inside that, where it may lie lower. Relaxations ran to 0.015 eV/Å, looser than the program's default, on 6 k-points with a Gaussian smearing of 0.25 eV. Each energy is a single point on 34 k-points, at a smearing of 0.15 eV, with a search for lower electronic states, extrapolated to no smearing. In those the program solves a few k-points and interpolates to the rest, which isn't its default, and the search's trials take a coarser mesh. The other cells' meshes are about as dense. The other methods are such single points on r²SCAN's lowest structures, scaled to their own volume of Cu: PBEsol (480 eV, lengths × 0.9964) and RPBE (480 eV, lengths × 1.0269). Neighbours are an element's atoms up to 1.25 times as far as its nearest. A segregation energy is a form's energy less that of the guest's lowest form in the perfect crystal, so a negative one means that the interface binds it. Whether the guest would dissolve or precipitate isn't tested.", "known_errors": "In our tests on 6 cases at interfaces, twice the area moved the lowest segregation energy by 0.04 eV on average (8% of the mean size, and at most 0.11 eV), and the change in the work of separation by 0.07 eV on average (8% of the mean size, and at most 0.18 eV). Harder searches on other potentials found a form over 0.05 eV lower, in the bulk or at the interface, in none of 20 random cases, and on the faces in 4 of 20. None of those tests had a compound wire or SiO2. ", "lab_check": "Too few measurements could be compared to pass or fail our segregation energies at interfaces. Against the only one, a loosely measured enthalpy at Al's interface with Al₂O₃, r²SCAN bound the guest too weakly, by 57% of the measured size.", "clean_interface": {"method": "r²SCAN", "surface_cells_of_wire_and_partner": [13, 9], "angle_between_their_shortest_lattice_vectors_deg": 13.9, "wire_strain_percent": 0, "partner_principal_strains_percent": [-2.2, -2.2], "wire_thickness_A": 14.5, "partner_thickness_A": 10.4, "wire_atoms_in_a_full_layer": 13, "wire_atoms_added_at_the_interface": 0, "wires_outer_layers": [{"atoms": 13, "spacing_from_the_partners_first_layer_A": 2.35}], "pairs_across_the_interface": {"Cu-Al": {"shortest_A": 2.49, "within_3.04_A": {"pairs_per_nm2": 26.4, "mean_A": 2.69}}, "Cu-N": {"shortest_A": 2.97}}, "work_of_separation_J_m2": 3.15, "work_of_parting_one_layer_within_the_wire_J_m2": 2.78, "found_by": "learned potentials' searches over translations and the number of the wire's atoms, with the lowest forms relaxed in r²SCAN. The orientation and termination were chosen, and the interface was kept sharp."}, "in_the_perfect_crystal": [{"form": "in place of Cu", "r²SCAN": {"site_without_the_guest": {"neighbours": "12 Cu at a mean 2.53 Å", "Voronoi_volume_A3": 11.4}, "guest_to_neighbours_A": {"Cu": [2.57, 2.57, 2.57, 2.57, 2.57, 2.57, 2.57, 2.57, 2.57, 2.57, 2.57, 2.57]}, "guest_Voronoi_volume_A3": 12.0, "largest_move_of_the_host_A": 0.04, "guest_Bader_charge_e": -0.41}}], "at_the_interface": [{"form": "in place of Cu, 1.1 Å from the plane (the roomiest site)", "such_places_per_nm2": 4.17, "r²SCAN": {"site_without_the_guest": {"neighbours": "9 Cu at a mean 2.55 Å, 3 Al at a mean 2.93 Å and 3 N at a mean 3.48 Å", "Voronoi_volume_A3": 12.8}, "guest_to_neighbours_A": {"Cu": [2.56, 2.57, 2.58, 2.58, 2.6, 2.61, 2.67, 2.69, 2.7], "Al": [2.65, 2.71, 3.05], "N": [3.19, 3.45, 3.51]}, "guest_Voronoi_volume_A3": 13.3, "largest_move_of_the_host_A": 0.13, "guest_Bader_charge_e": -0.91, "segregation_energy_eV": -0.4}}, {"form": "in place of Cu, 1.1 Å from the plane", "such_places_per_nm2": 4.17, "r²SCAN": {"site_without_the_guest": {"neighbours": "9 Cu at a mean 2.55 Å, 3 Al at a mean 2.90 Å and 1 N at a mean 2.97 Å", "Voronoi_volume_A3": 12.8}, "guest_to_neighbours_A": {"Cu": [2.56, 2.58, 2.58, 2.6, 2.61, 2.61, 2.67, 2.69, 2.69], "Al": [2.64, 2.71, 3.1], "N": [2.92]}, "guest_Voronoi_volume_A3": 13.3, "largest_move_of_the_host_A": 0.08, "guest_Bader_charge_e": -0.9, "segregation_energy_eV": -0.38}}, {"form": "in place of Cu, 1.2 Å from the plane", "such_places_per_nm2": 4.17, "r²SCAN": {"site_without_the_guest": {"neighbours": "9 Cu at a mean 2.53 Å, 1 Al at a mean 2.54 Å and 3 N at a mean 3.60 Å", "Voronoi_volume_A3": 12.6}, "guest_to_neighbours_A": {"Al": [2.48, 3.09], "Cu": [2.55, 2.56, 2.57, 2.58, 2.6, 2.62, 2.63, 2.63, 2.66], "N": [3.09, 3.64, 3.86]}, "guest_Voronoi_volume_A3": 13.3, "largest_move_of_the_host_A": 0.1, "guest_Bader_charge_e": -0.83, "segregation_energy_eV": -0.33}}, {"form": "in place of Cu, 1.2 Å from the plane", "such_places_per_nm2": 4.17, "r²SCAN": {"site_without_the_guest": {"neighbours": "9 Cu at a mean 2.53 Å, 1 Al at a mean 2.55 Å and 4 N at a mean 3.72 Å", "Voronoi_volume_A3": 12.7}, "guest_to_neighbours_A": {"Al": [2.49, 3.05], "Cu": [2.55, 2.56, 2.57, 2.57, 2.59, 2.63, 2.64, 2.65, 2.65], "N": [3.21, 3.43, 3.85, 4.0]}, "guest_Voronoi_volume_A3": 13.3, "largest_move_of_the_host_A": 0.17, "guest_Bader_charge_e": -0.85, "segregation_energy_eV": -0.33}}, {"form": "in place of Cu, 1.3 Å from the plane", "such_places_per_nm2": 1.39, "r²SCAN": {"site_without_the_guest": {"neighbours": "9 Cu at a mean 2.51 Å and 1 Al at a mean 2.49 Å", "Voronoi_volume_A3": 12.3}, "guest_to_neighbours_A": {"Al": [2.44], "Cu": [2.56, 2.56, 2.56, 2.57, 2.57, 2.57, 2.59, 2.59, 2.59]}, "guest_Voronoi_volume_A3": 13.0, "largest_move_of_the_host_A": 0.09, "guest_Bader_charge_e": -0.84, "segregation_energy_eV": -0.26}}, {"form": "in place of Cu, 3.2 Å from the plane", "such_places_per_nm2": 1.39, "r²SCAN": {"site_without_the_guest": {"neighbours": "12 Cu at a mean 2.55 Å", "Voronoi_volume_A3": 11.7}, "guest_to_neighbours_A": {"Cu": [2.57, 2.57, 2.57, 2.57, 2.57, 2.57, 2.6, 2.6, 2.61, 2.61, 2.61, 2.62]}, "guest_Voronoi_volume_A3": 12.3, "largest_move_of_the_host_A": 0.08, "guest_Bader_charge_e": -0.4, "segregation_energy_eV": -0.07}}, {"form": "in place of Cu, 3.3 Å from the plane (the tightest site)", "such_places_per_nm2": 4.17, "r²SCAN": {"site_without_the_guest": {"neighbours": "12 Cu at a mean 2.52 Å", "Voronoi_volume_A3": 11.4}, "guest_to_neighbours_A": {"Cu": [2.54, 2.54, 2.56, 2.56, 2.56, 2.57, 2.57, 2.57, 2.58, 2.58, 2.58, 2.59]}, "guest_Voronoi_volume_A3": 12.0, "largest_move_of_the_host_A": 0.07, "guest_Bader_charge_e": -0.43, "segregation_energy_eV": -0.01}}], "lowest_form": {"segregation_energy_eV": {"r²SCAN": -0.4, "PBEsol": -0.39, "RPBE": -0.37}, "agreement": "The methods agree on the sign. In r²SCAN, PBEsol and RPBE the interface binds the guest. They span 0.03 eV, or 8% of the largest."}, "cohesion": {"method": "The cell is parted between its two materials by 13 Å of vacuum, with a dipole correction, and relaxed. The change in the work of separation is the guest's energy on the faces less that in its lowest form at the interface (Rice and Wang's measure), so a positive one strengthens it and a negative one embrittles it. This is ideal brittle parting, with no plasticity, and it matters only as far as the guest gathers there. r²SCAN relaxed 4 of the potential's forms on the faces. The two materials stay joined at the cell's second interface.", "lab_check": "This sort missed its lab check, of the sign of a guest's effect on adhesion. With the guest in the lowest form that counted on either face, r²SCAN (in some cases r²SCAN+rVV10) had the right sign in 12 of 13 cases where it lowers a measured adhesion, and in 6 of 11 where it raises one (3 of 11 before we found values on oxides' faces unsound, and stopped counting them). With the guest kept on the wire's face those were 9 of 13 and 9 of 11. Most of the measurements are loose, and a bare face can be far more reactive than a real one.", "doubts": ["Some of these results are doubtful; see the notes after them."], "with_the_guest_on_the_face_of_the_wire": {"form": "in place of Cu, in the outermost plane of the face of Cu", "r²SCAN": {"site_without_the_guest": {"neighbours": "9 Cu at a mean 2.52 Å"}, "guest_to_neighbours_A": {"Cu": [2.57, 2.57, 2.57, 2.57, 2.57, 2.57, 2.6, 2.6, 2.6]}, "largest_move_of_the_host_A": 0.06, "guest_Bader_charge_e": -0.39, "change_in_work_function_eV": 0.01, "segregation_energy_eV": -0.19}, "change_in_work_of_separation_eV_per_guest": {"r²SCAN": 0.21, "PBEsol": 0.25, "RPBE": 0.24}, "at_this_coverage": {"r²SCAN": {"J_m2": 0.05, "percent_of_the_clean_work": 1.5}}, "agreement": "The methods agree on the sign. In r²SCAN, PBEsol and RPBE it raises the work of this parting, which isn't the easiest. They span 0.04 eV, or 16% of the largest."}, "with_the_guest_on_the_face_of_the_other_material": {"form": "added, 1.8 Å beyond the outermost plane of the face of AlN", "r²SCAN": {"guest_to_neighbours_A": {"Al": [2.47, 2.47, 2.48], "N": [3.18, 3.18, 3.2]}, "largest_move_of_the_host_A": 0.31, "guest_Bader_charge_e": -1.53, "change_in_work_function_eV": -0.64, "segregation_energy_eV": -0.96}, "change_in_work_of_separation_eV_per_guest": {"r²SCAN": -0.56, "PBEsol": -0.57, "RPBE": -0.86}, "at_this_coverage": {"r²SCAN": {"J_m2": -0.12, "percent_of_the_clean_work": -4.0}}, "agreement": "The methods agree on the sign. In r²SCAN, PBEsol and RPBE it lowers the work of separation of the interface. They span 0.30 eV, or 35% of the largest."}, "notes_on_the_results": {"doubts": ["In r²SCAN, PBEsol and RPBE, on the faces, the cell without the guest is magnetic, and the guest can change its moments.", "The clean Cu parts more easily within itself, so this isn't where the joint would break, and its own atoms may also gain by staying on the other face."]}}, "structure": {"about": "The lowest form at the interface, relaxed in r²SCAN, in Å, from the guest outwards. The interface is normal to z.", "cell": [[8.849, 2.19, 0.0], [-6.321, 6.569, 0.0], [0.0, 0.0, 24.834]], "atoms": "Pd 0.00 0.00 0.00; Cu 1.27 -2.22 -0.12; Cu -2.56 -0.01 -0.19; Cu 1.28 2.24 -0.14; Cu 2.58 0.04 -0.22; Cu -1.32 2.24 -0.14; Cu -1.31 -2.25 -0.19; Al -0.05 1.51 2.18; Cu -0.02 -1.45 -2.24; Cu 1.25 0.76 -2.26; Cu -1.28 0.75 -2.25; Al -0.88 -1.34 2.19; Al 2.03 -0.66 2.18; N -1.34 0.33 2.87; N 1.63 1.05 2.85; N 0.79 -1.88 2.85; Cu 2.50 -1.44 -2.26; Cu -0.02 2.92 -2.26; Cu -2.53 -1.44 -2.29; Al -3.01 0.81 2.20; Al 2.87 2.27 2.19; N -0.46 3.23 2.82; Cu 3.77 -2.16 -0.22; Al 1.21 -3.57 2.19; N -2.15 -2.58 2.82; Cu -3.80 2.19 -0.09; Cu 1.25 -3.64 -2.21; Cu 2.51 2.94 -2.24; Cu -3.80 0.75 -2.25; Cu -1.28 -3.65 -2.26; Cu 3.78 0.76 -2.30; Cu -2.55 2.94 -2.25; Cu 1.24 -0.70 -4.31; Cu -1.28 -0.70 -4.32; Cu -0.02 1.48 -4.32; N 3.73 -1.15 2.82; Al -1.32 0.32 4.76; Cu -5.04 0.01 -0.19; Cu 5.05 0.00 -0.29; N -3.43 2.51 2.85; Al 1.63 1.05 4.75; N -4.28 -0.41 2.84; Al 0.79 -1.87 4.75; Cu -0.02 -2.89 -4.30; Cu 2.50 1.49 -4.32; Cu -2.55 1.48 -4.31; Al 5.00 0.08 2.20; Al 4.17 -2.86 2.18; N -0.05 1.54 5.36; N -0.89 -1.38 5.36; Cu 5.04 -1.45 -2.31; Al -0.47 3.23 4.73; Cu 2.51 -2.90 -4.30; N 2.06 -0.66 5.36; Cu 3.77 -0.71 -4.34; Cu -2.54 -2.89 -4.33; Cu 1.24 3.67 -4.31; Cu -3.81 -0.70 -4.33; Cu -1.28 3.67 -4.33; Al -2.15 -2.60 4.74; Al 3.74 -1.15 4.74; N -3.00 0.80 5.37; Al -3.42 2.50 4.75; Cu -0.02 0.04 -6.38; Al -4.27 -0.41 4.75; N 2.89 2.27 5.36; N 1.21 -3.58 5.36; Cu 6.28 -2.19 -0.22; Cu -6.34 2.18 -0.09; Cu -5.08 1.49 -4.30; Cu 1.24 -2.15 -6.37; Cu -1.29 -2.15 -6.38; Cu 2.50 0.04 -6.39; Cu 1.24 2.23 -6.38; Cu -1.29 2.22 -6.38; Cu -2.55 0.03 -6.39; N -6.37 1.78 2.85; N 5.01 0.07 5.34; N 4.17 -2.85 5.35; Al -0.05 1.53 7.26; Al -0.89 -1.39 7.26; Al 2.06 -0.66 7.26; Cu 3.77 -2.16 -6.38; Al 7.12 -2.10 2.18; Cu -3.82 2.22 -6.37; Al -3.00 0.80 7.27; N -1.30 0.32 7.88; N 1.63 1.05 7.88; Cu 5.03 0.04 -6.40; N 0.80 -1.88 7.88; Al 2.90 2.26 7.26; Al -6.37 1.78 4.75; Cu -5.08 0.04 -6.38; Al 1.22 -3.58 7.26; N -0.47 3.23 7.88; N -2.15 -2.61 7.85; Cu -0.03 -1.41 -8.43; Cu 1.23 0.78 -8.44; Cu -1.29 0.78 -8.44; N 3.74 -1.15 7.85; Al 5.01 0.07 7.25; Al 4.17 -2.85 7.26; Cu 2.50 -1.41 -8.44; N -4.26 -0.41 7.85; Cu -0.03 2.97 -8.44; N -3.42 2.51 7.88; Cu -2.56 -1.42 -8.46; N 7.11 -2.11 5.35; Cu 6.29 -2.15 -6.39; Cu 1.24 -3.60 -8.42; Cu -6.35 2.23 -6.37; Cu -1.30 -3.61 -8.44; Cu 2.50 2.96 -8.43; Cu 3.77 0.77 -8.46; Cu -3.82 0.77 -8.44; Cu -2.55 2.97 -8.44; Al -1.31 0.31 9.78; Cu 5.03 -1.41 -8.46; Al 1.64 1.04 9.78; Al 0.80 -1.88 9.78; N -6.37 1.78 7.88; Al -0.47 3.23 9.78; Al -2.15 -2.61 9.75; Al 7.11 -2.12 7.26; N -0.89 -1.40 10.36; Al 3.75 -1.14 9.75; N -0.04 1.53 10.45; N 2.06 -0.66 10.36; Cu 1.21 -0.68 -10.51; Cu -0.04 1.52 -10.50; Cu -1.33 -0.64 -10.52; Al -4.25 -0.42 9.75; Al -3.42 2.50 9.78; N -2.99 0.80 10.36; Cu -0.05 -2.84 -10.47; Cu 2.48 1.47 -10.53; Cu -2.56 1.54 -10.51; N 2.91 2.26 10.36; N 1.22 -3.58 10.47; Cu 2.52 -2.86 -10.47; Cu 1.25 3.70 -10.51; Cu -2.55 -2.84 -10.55; Cu 3.77 -0.69 -10.55; Cu -1.25 3.72 -10.53; Cu -3.85 -0.67 -10.55; N 5.01 0.07 10.29; N 4.17 -2.85 10.36; Cu -5.10 1.50 -10.47; Al -6.36 1.77 9.78; Cu -0.03 0.11 12.26; Cu -1.24 -1.97 12.27; Cu 2.47 -0.08 12.25; Cu 1.18 2.25 12.26; Cu -1.28 2.23 12.26; Cu -2.69 0.15 12.25; Cu 1.28 -2.17 12.34; N 7.12 -2.12 10.36; Cu 3.85 -2.25 12.27; Cu -3.91 2.23 12.34; Cu 5.01 0.07 12.24; Cu -5.26 0.05 12.27; Cu 6.41 -2.06 12.25; Cu -6.35 2.33 12.34"}, "run_times": ["relaxations with the learned potential PET-MAD, which propose the guest's sites, 3 runs (108 to 163 atoms): 156 to 394 s each on 16 vCPUs (AMD EPYC).", "r²SCAN relaxation, 13 runs (108 to 163 atoms): 95 to 1,061 s each on 8 vCPUs (AMD EPYC, AMD EPYC 9755, Intel Xeon).", "r²SCAN single point, with a search for lower electronic states, in the DFT code, 2 runs (108 atoms): 36 to 37 s each on one H200.", "PBEsol stresses of the perfect crystal, for its lattice, in the DFT code (1 atoms): 4 s on 16 vCPUs (AMD EPYC).", "PBEsol single point, with a search for lower electronic states, in the DFT code, 3 runs (108 to 163 atoms): 315 to 1,280 s each on 16 vCPUs (AMD EPYC).", "PBEsol single point, with a search for lower electronic states, in the DFT code (108 atoms): 22 s on one H200.", "RPBE stresses of the perfect crystal, for its lattice, in the DFT code (1 atoms): 5 s on 16 vCPUs (AMD EPYC).", "RPBE single point, with a search for lower electronic states, in the DFT code, 3 runs (108 to 163 atoms): 544 to 854 s each on 16 vCPUs (AMD EPYC, Intel Xeon).", "RPBE single point, with a search for lower electronic states, in the DFT code, 4 runs (108 to 164 atoms): 30 to 86 s each on one H100.", "r²SCAN single point, with a search for lower electronic states, in the DFT code, 8 runs (163 atoms): 840 to 1,482 s each on 16 vCPUs (AMD EPYC, AMD EPYC 9755, Intel Xeon).", "r²SCAN relaxation (163 atoms): 31 s on one H100.", "r²SCAN relaxation, 5 runs (163 to 164 atoms): 747 to 2,840 s each on 16 vCPUs (AMD EPYC, Intel Xeon).", "r²SCAN single point, with a search for lower electronic states, in the DFT code (163 atoms): 97 s on one H100.", "r²SCAN single point, with a search for lower electronic states, in the DFT code, 3 runs (163 to 164 atoms): 1,485 to 2,703 s each on 32 vCPUs (AMD EPYC, Intel Xeon).", "PBEsol single point, with a search for lower electronic states, in the DFT code, 3 runs (163 to 164 atoms): 48 to 93 s each on one H100."]}